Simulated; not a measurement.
{"material": "ZrS₂ on PtSeTe", "family": "stacked monolayers of transition-metal dichalcogenides", "design": {"first": "PtSeTe", "second": "ZrS2"}, "what": "The band offsets of one monolayer on another. The barrier for an electron is the second sheet's conduction edge less the first's, and for a hole the first's valence edge less the second's. Where a sheet's two faces are of different elements, the one named last faces the other sheet. A polar sheet's free structure may be given either way up. No sheet's stability was tested. Structures are Cartesian, in Å.", "method": "Each free sheet is relaxed in r²SCAN+rVV10 within its structure type, after a rough relaxation in PBEsol. Its band edges against the vacuum are HSE06's, with r²SCAN's shift by spin–orbit coupling. A slightly strained common cell, relaxed in r²SCAN+rVV10, adds the dipole that joining makes. It stands for a twisted or incommensurate stack, on which the spacing and binding depend. The sheets' mixing of states and screening of each other are left out, as are excitons, and an alloy is one ordered cell. All is in VASP, without spin polarisation.", "check_against_measurements": {"summary": "Five measured barriers for electrons, all between dichalcogenides of Mo, W or Pt, were missed by 0.07 eV on average, and the difference between two that share a sheet by 0.13 eV, against 0.29 for predicting no change. Three are differences of excitons' energies that neglect their binding, so are probably too small (Baranowski 2017, Catanzaro 2023, Zhao 2024), one is converted from a valence offset (Li 2021, with Goryca 2019's gaps), and the only one from tunnelling spectra was missed by 0.26 eV (Zhang 2025). No polar sheet, no sheet of Zr, Hf or Pd, and no gap or binding energy was checked.", "properties": {"barrier for electrons": {"bar": "missed, with only five measured junctions and four independent changes, where it asks for six of each (their error in a change was 0.13 eV, against 0.29 for predicting none)", "least_change_taken_as_resolved": "0.3 eV"}}, "failed": {"barrier for holes": "an error in a change of 1.12 eV, against a bar of 0.35 and 1.07 for predicting no change, mostly through three doubtful measurements among nine"}}, "caution": "Some of these results are doubtful; see the notes after them.", "first": {"name": "PtSeTe", "formula": "PtTeSe", "structure_type": "octahedra, like CdI₂", "edges_against_the_facing_vacuum_eV": {"r2SCAN": {"valence": -4.976, "conduction": -3.849}, "HSE06": {"valence": -5.115, "conduction": -3.682}, "HSE06_with_spin_orbit_shift": {"valence": -4.844, "conduction": -3.713}}, "edges_in_this_cell's_zone": ["Γ", "0.82 Å⁻¹ from Γ"], "gap_eV": 1.131, "least_direct_gap_eV": 1.656, "vacuum_rise_from_far_to_facing_side_eV": -0.883, "before_relaxing": {"symbols": ["Se", "Pt", "Te"], "cell": [[3.6608, 0.0, 0.0], [-1.8304, 3.170346, 0.0], [0.0, 0.0, 17.188142]], "positions": [[-0.0, 2.113564, 7.0], [0.0, 0.0, 8.444454], [1.8304, 1.056782, 10.188142]]}, "relaxed": {"symbols": ["Se", "Pt", "Te"], "cell": [[3.832608, 0.0, 0.0], [-1.916304, 3.319136, 0.0], [0.0, 0.0, 16.727501]], "positions": [[-0.0, 2.212757, 7.0], [-0.0, 0.0, 8.309944], [1.916304, 1.106379, 9.727501]]}}, "second": {"name": "ZrS2", "formula": "ZrS2", "structure_type": "octahedra, like CdI₂", "edges_against_the_facing_vacuum_eV": {"r2SCAN": {"valence": -6.782, "conduction": -5.244}, "HSE06": {"valence": -7.099, "conduction": -5.074}, "HSE06_with_spin_orbit_shift": {"valence": -7.056, "conduction": -5.076}}, "edges_in_this_cell's_zone": ["Γ", "M"], "gap_eV": 1.981, "least_direct_gap_eV": 2.562, "vacuum_rise_from_far_to_facing_side_eV": -0.0, "before_relaxing": {"symbols": ["S", "Zr", "S"], "cell": [[3.6751, 0.0, 0.0], [-1.83755, 3.18273, 0.0], [0.0, 0.0, 16.900193]], "positions": [[-0.0, 2.12182, 7.0], [0.0, 0.0, 8.450097], [1.83755, 1.06091, 9.900193]]}, "relaxed": {"symbols": ["S", "Zr", "S"], "cell": [[3.678316, 0.0, 0.0], [-1.839158, 3.185515, 0.0], [0.0, 0.0, 16.88292]], "positions": [[-0.0, 2.123677, 7.0], [-0.0, 0.0, 8.44146], [1.839158, 1.061838, 9.88292]]}}, "alignment": "type II or III, which this method doesn't settle. In the free sheets the conduction edge of ZrS₂ is 0.23 eV below the valence edge of PtSeTe, and with the dipole it is 0.12 eV above", "barriers_from_first_into_second_eV": {"electron": -1.016, "hole": 1.865}, "stack": {"principal_strains": [[-0.0005, -0.0005], [0.0005, 0.0005]], "spacing_A": 3.5, "rigid_binding_meV_per_A2": 14.81, "rise_of_second_sheet_by_the_dipole_eV": 0.347, "before_relaxing": {"symbols": ["Se", "Pt", "Te", "Se", "Pt", "Te", "Se", "Pt", "Te", "Se", "Pt", "Te", "Se", "Pt", "Te", "Se", "Pt", "Te", "Se", "Pt", "Te", "Se", "Pt", "Te", "Se", "Pt", "Te", "Se", "Pt", "Te", "Se", "Pt", "Te", "Se", "Pt", "Te", "S", "Zr", "S", "S", "Zr", "S", "S", "Zr", "S", "S", "Zr", "S", "S", "Zr", "S", "S", "Zr", "S", "S", "Zr", "S", "S", "Zr", "S", "S", "Zr", "S", "S", "Zr", "S", "S", "Zr", "S", "S", "Zr", "S", "S", "Zr", "S"], "cell": [[13.269452, 0.0, 0.0], [6.634726, 11.491683, 0.0], [0.0, 0.0, 23.102421]], "positions": [[5.528938, 5.745841, 7.0], [3.317363, 5.745841, 8.309944], [4.423151, 3.830561, 9.727501], [8.846301, 7.661122, 7.0], [6.634726, 7.661122, 8.309944], [7.740514, 5.745841, 9.727501], [12.163664, 9.576402, 7.0], [9.952089, 9.576402, 8.309944], [11.057877, 7.661122, 9.727501], [2.211575, 0.0, 7.0], [0.0, 0.0, 8.309944], [7.740514, 9.576402, 9.727501], [5.528938, 1.91528, 7.0], [3.317363, 1.91528, 8.309944], [4.423151, -0.0, 9.727501], [8.846301, 3.830561, 7.0], [6.634726, 3.830561, 8.309944], [7.740514, 1.91528, 9.727501], [12.163664, 5.745841, 7.0], [9.952089, 5.745841, 8.309944], [11.057877, 3.830561, 9.727501], [15.481027, 7.661122, 7.0], [13.269452, 7.661122, 8.309944], [14.37524, 5.745841, 9.727501], [5.528938, 9.576402, 7.0], [16.586815, 9.576402, 8.309944], [4.423151, 7.661122, 9.727501], [8.846301, 0.0, 7.0], [6.634726, 0.0, 8.309944], [14.37524, 9.576402, 9.727501], [12.163664, 1.91528, 7.0], [9.952089, 1.91528, 8.309944], [11.057877, -0.0, 9.727501], [2.211575, 3.830561, 7.0], [13.269452, 3.830561, 8.309944], [1.105788, 1.91528, 9.727501], [15.110543, 9.304414, 16.102421], [16.641633, 10.777707, 14.660961], [14.600179, 11.367024, 13.219501], [14.089815, 5.768512, 16.102421], [15.620906, 7.241805, 14.660961], [13.579452, 7.831122, 13.219501], [13.069088, 2.232609, 16.102421], [14.600179, 3.705902, 14.660961], [12.558725, 4.29522, 13.219501], [11.537998, 8.420439, 16.102421], [13.069089, 9.893731, 14.660961], [11.027635, 10.483049, 13.219501], [10.517271, 4.884536, 16.102421], [12.048362, 6.357829, 14.660961], [10.006908, 6.947146, 13.219501], [9.496544, 1.348634, 16.102421], [11.027634, 2.821927, 14.660961], [8.986181, 3.411244, 13.219501], [7.965453, 7.536463, 16.102421], [9.496544, 9.009756, 14.660961], [7.45509, 9.599073, 13.219501], [6.944726, 4.000561, 16.102421], [8.475817, 5.473853, 14.660961], [6.434363, 6.063171, 13.219501], [5.923999, 0.464658, 16.102421], [7.45509, 1.937951, 14.660961], [5.413636, 2.527268, 13.219501], [4.392908, 6.652487, 16.102421], [5.923999, 8.12578, 14.660961], [17.151997, 8.715098, 13.219501], [3.372181, 3.116585, 16.102421], [4.903272, 4.589878, 14.660961], [16.13127, 5.179195, 13.219501], [8.98618, 11.072365, 16.102421], [3.882545, 1.053976, 14.660961], [1.841091, 1.643293, 13.219501], [18.683087, 10.18839, 16.102421], [0.31, 0.17, 14.660961], [11.537998, 0.759317, 13.219501]]}, "relaxed": {"symbols": ["Se", "Pt", "Te", "Se", "Pt", "Te", "Se", "Pt", "Te", "Se", "Pt", "Te", "Se", "Pt", "Te", "Se", "Pt", "Te", "Se", "Pt", "Te", "Se", "Pt", "Te", "Se", "Pt", "Te", "Se", "Pt", "Te", "Se", "Pt", "Te", "Se", "Pt", "Te", "S", "Zr", "S", "S", "Zr", "S", "S", "Zr", "S", "S", "Zr", "S", "S", "Zr", "S", "S", "Zr", "S", "S", "Zr", "S", "S", "Zr", "S", "S", "Zr", "S", "S", "Zr", "S", "S", "Zr", "S", "S", "Zr", "S", "S", "Zr", "S"], "cell": [[13.269452, 0.0, 0.0], [6.634726, 11.491683, 0.0], [0.0, 0.0, 23.117131]], "positions": [[5.528533, 5.745403, 7.00194], [3.315645, 5.744241, 8.311583], [4.420682, 3.833008, 9.734871], [8.847427, 7.661664, 7.001454], [6.634492, 7.658202, 8.310706], [7.744657, 5.745029, 9.732497], [12.164962, 9.576178, 7.000866], [9.955546, 9.577123, 8.309875], [11.063775, 7.663659, 9.732326], [2.211779, 0.00056, 7.001347], [-0.00153, 0.000559, 8.308976], [7.743161, 9.575912, 9.719658], [5.528507, 1.915653, 7.002609], [3.317023, 1.916955, 8.31135], [4.423983, 0.004729, 9.728393], [8.846466, 3.830732, 7.002746], [6.634368, 3.829754, 8.314458], [7.739773, 1.914811, 9.736207], [12.164414, 5.74694, 7.00038], [9.952827, 5.746841, 8.312265], [11.056925, 3.831302, 9.734536], [15.480654, 7.660293, 7.0], [13.271151, 7.661325, 8.311355], [14.373392, 5.747143, 9.736973], [18.798003, 9.574984, 7.001188], [16.586087, 9.573624, 8.311021], [4.423353, 7.655862, 9.731102], [8.846706, -0.001186, 7.001976], [6.637204, 0.000132, 8.312913], [14.376094, 9.573596, 9.735782], [12.162934, 1.916069, 7.001576], [9.95082, 1.916371, 8.31329], [11.054577, -0.005148, 9.72692], [15.479459, 3.831291, 7.000824], [13.267176, 3.833519, 8.311071], [1.100466, 1.918789, 9.725547], [15.108476, 9.305954, 16.115275], [16.642217, 10.778041, 14.678771], [14.599641, 11.367734, 13.226723], [14.090535, 5.770919, 16.115978], [15.621153, 7.242569, 14.676455], [13.578086, 7.829784, 13.224259], [13.070051, 2.234774, 16.116198], [14.600282, 3.705719, 14.677666], [12.563488, 4.296776, 13.227098], [11.538584, 8.418413, 16.117131], [13.068935, 9.893385, 14.678237], [11.027423, 10.475263, 13.234845], [10.518141, 4.883247, 16.115874], [12.048485, 6.358108, 14.67861], [10.004774, 6.942932, 13.230522], [9.495586, 1.351521, 16.116145], [11.029551, 2.822526, 14.677786], [8.985801, 3.411066, 13.226611], [7.965088, 7.53119, 16.116908], [9.495835, 9.009181, 14.677942], [7.453336, 9.598234, 13.245235], [6.945347, 4.000666, 16.115039], [8.476765, 5.475081, 14.678451], [6.430217, 6.063914, 13.230528], [5.924292, 0.464356, 16.116226], [7.454435, 1.937912, 14.679288], [5.414109, 2.525061, 13.227251], [4.391192, 6.652459, 16.115647], [5.923978, 8.12632, 14.677656], [17.148409, 8.721567, 13.231841], [3.373798, 3.118036, 16.115642], [4.902348, 4.589971, 14.678974], [16.132025, 5.180889, 13.224784], [8.987669, 11.071464, 16.116778], [3.881354, 1.051983, 14.678356], [1.846122, 1.642052, 13.238354], [18.680749, 10.189223, 16.116548], [0.310338, 0.169285, 14.678721], [11.540855, 0.763709, 13.23703]]}}, "notes_on_the_results": {"warnings": ["Whatever its alignment is said to be, the junction has next to no gap, by HSE06's or r²SCAN's edges or at the k-points of the strained stack. Electrons can then cross between the sheets, which the stack's coarse k-mesh counts badly, so the dipole, the barriers and the type of alignment are unreliable."]}, "run_times": ["r²SCAN+rVV10 relaxation of a free sheet in VASP, on 8×8 k-points (3 atoms): 278 s on 16 vCPUs (AMD EPYC).", "r²SCAN and HSE06 bands of a free sheet in VASP, on 12×12 k-points, 2 runs (3 atoms): 87 to 104 s each on 16 vCPUs (Intel Xeon).", "r²SCAN bands of a free sheet with spin–orbit coupling in VASP, on 24×24 k-points, 2 runs (3 atoms): 201 to 518 s each on 16 vCPUs (AMD EPYC).", "r²SCAN+rVV10 relaxation of a free sheet in VASP, on 9×9 k-points (3 atoms): 298 s on 16 vCPUs (Intel Xeon).", "r²SCAN+rVV10 search for the stack's spacing in VASP, on 2×2 k-points (75 atoms): 927 s on 60 vCPUs (Intel Xeon).", "r²SCAN+rVV10 relaxation of the stack in VASP, on 2×2 k-points (75 atoms): 1,380 s on 60 vCPUs (AMD EPYC).", "r²SCAN+rVV10 energy and dipole of the stack in VASP, on 2×2 k-points (75 atoms): 510 s on 60 vCPUs (Intel Xeon).", "r²SCAN+rVV10 energy and dipole of the stack's lower sheet in VASP, on 2×2 k-points (36 atoms): 218 s on 60 vCPUs (Intel Xeon).", "r²SCAN+rVV10 energy and dipole of the stack's upper sheet in VASP, on 2×2 k-points (39 atoms): 393 s on 60 vCPUs (AMD EPYC)."]}